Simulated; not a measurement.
{"formula": "AgInBi", "space_group": "Immm", "property": "relaxed structure and formation energy", "method": {"name": "r²SCAN+rVV10", "program": "dft"}, "notes": ["A learned potential took the relaxation's first steps, and DFT finished it. No distortion of lower symmetry was looked for, except any that an order of spins or orbitals brings, so the crystal may be unstable against one.", "The values with spin–orbit coupling rest on a further run, with no atom moved. All the others leave it out.", "The hull is built from a list of measured and predicted phases of these elements, in the same method. Most of those were relaxed by a learned potential and then loosely by DFT, which in a few left the potential's cell as it was.", "In our tests the cohesive energies of 22 transition metals missed by 0.4 eV per atom on average, and a compound carries its elements' errors in proportion.", "Without spin–orbit coupling, which lowers free atoms of Tl, Pb, Bi and Po, the cohesive energy is too high.", "The states at the Fermi level are averaged over about 0.1 eV.", "The formation energy is relative to fcc Ag, fcc In and rhombohedral Bi.", "Our list of phases has no other structure of this formula, so none was compared."], "structure": {"cell": {"a": 4.179, "b": 5.953, "c": 11.77}, "sites": [["Ag", "4i", 0, 0, 0.3776], ["In", "4g", 0, 0.243, 0], ["Bi", "4j", 0.5, 0, 0.2007]], "relaxed_in": "r²SCAN+rVV10", "before_relaxation": {"source": "a calculated one from the Alexandria database", "space_group": "Immm", "cell": {"a": 4.187, "b": 6.101, "c": 12.036}, "sites": [["Ag", "4i", 0, 0, 0.3785], ["In", "4g", 0, 0.2411, 0], ["Bi", "4j", 0.5, 0, 0.2037]]}}, "values": {"formation_energy_eV_per_atom": 0.06, "energy_above_hull_meV_per_atom": 105, "cohesive_energy_eV_per_atom": 2.73, "band_gap_eV": 0.0, "states_at_fermi_level_per_eV_per_atom": 0.42, "unenhanced_sommerfeld_coefficient_mJ_per_K2_per_mol_of_atoms": 0.98, "density_g_per_cm3": 9.79, "volume_Å3_per_atom": 24.4, "magnetic_order": "none", "formation_energy_with_spin_orbit_eV_per_atom": 0.059, "band_gap_with_spin_orbit_eV": 0.0, "states_at_fermi_level_with_spin_orbit_per_eV_per_atom": 0.41, "dimensions_of_bonding": 3, "is_polar": false, "nearest_neighbours_Å": {"Ag–Ag": 2.88, "In–In": 2.89, "Ag–Bi": 2.95}, "neighbours": {"Ag": "1 Ag at 2.88 Å, 4 Bi (2 at 2.95 and 2 at 3.12 Å) and 4 In at 2.96 Å", "In": "2 In at 2.89 and 3.06 Å, 4 Ag at 2.96 Å and 4 Bi at 3.47 Å", "Bi": "4 Ag (2 at 2.95 and 2 at 3.12 Å) and 4 In at 3.47 Å"}, "shortest_distances_of_other_pairs_Å": {"Bi–Bi": 3.82}, "lowest_mixture_of_other_formulas": [{"formula": "Ag3In", "space_group": "Pmmn", "share_of_atoms": 0.444, "formation_energy_eV_per_atom": -0.063, "structure_is_by_analogy": true}, {"formula": "InBi", "space_group": "F-43m", "share_of_atoms": 0.444, "formation_energy_eV_per_atom": -0.04, "structure_is_from": "the Materials Project"}, {"formula": "Bi", "share_of_atoms": 0.111}], "energy_above_that_mixture_meV_per_atom": 105}, "notes_on_the_results": {"notes": ["The InBi in the mixture lies 13 meV per atom below a measured form, which is in space group P4/nmm (COD 9008957).", "No lower state came from starting with parallel spins."], "on_the_method": {"known_error": "On compounds with a large volume per atom in our tests, it missed measured formation enthalpies by 0.06 eV per atom and volumes by 1.7% on average. Its competing phases and elements may have used any of our builds. Put on one zero, their energies agreed within 0.13 meV per atom in nine of ten, but about one magnetic run in fifty ended in another state."}}, "run_times": {"relaxation_and_ground_state": ["The learned potential PET-MAD, first guess at the structure, which DFT may not use (6 atoms): 16 s on 4 vCPUs (AMD EPYC).", "r²SCAN+rVV10 single point, 5 runs (6 atoms): from 7 s (240 k-points, light settings) to 17 s (648 k-points) on 4 vCPUs (Intel Xeon), summing to 53 s.", "r²SCAN+rVV10 relaxation, 2 runs (6 atoms): 10 s (648 k-points, 4 steps) and 11 s (300 k-points, 10 steps) on 16 vCPUs (AMD EPYC).", "r²SCAN+rVV10 single point with band energies (6 atoms, 320 k-points, bands at 249 k-points): 9 s on 16 vCPUs (AMD EPYC).", "r²SCAN+rVV10 single point with density of states (6 atoms, 135 k-points, 1,080-point k-mesh for the density of states): 8 s on 16 vCPUs (AMD EPYC).", "r²SCAN+rVV10+SOC single point with density of states (6 atoms, 135 k-points, 1,080-point k-mesh for the density of states): 24 s on 16 vCPUs (AMD EPYC).", "Together these used 21 vCPU-minutes."]}}